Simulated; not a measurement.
{"material": "Hf0.5Zr0.5O2 with Sr on 3.12% of the cation sites and compensating vacancies on 1.56% of the O sites, as a (111) film at +3% biaxial strain", "wanted": "its permittivity, stiffness and piezoelectric constants", "series": ["Hf0.5Zr0.5O2 with 1 Sr on cation sites and 1 anion vacancy, in a cell of 32 formula units, as a (111) film: the strain changes", "Fluorite oxides with 1 Sr on cation sites and 1 anion vacancy, in a cell of 32 formula units, as a (111) film at +3% strain: the host changes", "Hf0.5Zr0.5O2 with 1 X on cation sites and 1 anion vacancy, in a cell of 32 formula units, as a (111) film at +3% strain: the element X changes"], "method": "Plane-wave PAW DFT in our DFT code, at 0 K, in a neutral periodic cell of 32 formula units, Zr16Hf15SrO63, with a smooth cutoff centred at 570 eV (510 in HSE06). Structures were searched with the learned potential PET-MAD, and relaxed on the forces of r²SCAN+rVV10. The cations are in one fixed quasi-random arrangement. Vacancies and guest anions are on the lowest sites that a search of each stress-free phase found. The search for the tetragonal phase leans against forms in which Hf and Zr lose their eighth bond, so such a form can lie lower. The film is a bulk cell with no surfaces, whose plane is held at this strain from the same composition's stress-free polar phase (positive is tensile). It can stretch and shear out of that plane. The other phases are clamped to that plane, each in the lowest of the orientations that fit it best. One that wasn't found may last in an orientation that fits less well. Values in r²SCAN, PBEsol and LDA are each relaxed again in that functional, on its own lattice. Gaps are between the last filled and the first empty level on four k-points that include Γ, after a search for lower electronic states, and HSE06's are on the r²SCAN+rVV10 structures. Optical permittivities and Born charges are by perturbation theory, on k-points that our DFT code refines. The ions' harmonic response, the stiffness and the Berry phases are by finite differences on the k-point (¼, ¼, ¼).", "definitions": "Permittivities are relative and at fixed strain, stiffnesses are at fixed field, and piezoelectric constants are the proper ones. All are those of one domain, with no part from moving walls, hopping defects or a change of phase. Axes 1, 2 and 3 are x, y and z, which lie along or near each cell's a, b and c. In the polar phase a is the long axis, and c points along the polarisation as counted from the fluorite structure. The tetragonal phase has a cell like the fluorite's, and its fourfold axis is that of its largest shift, which is usually a. d33f is along the normal of the film, with the plane across it clamped. A mean is a third of the trace. Stiffnesses are the slopes of the stress in the strained state, and C13 is that of σ3. The effective polar frequency is that at which one vibration with all the Born charges' strength would give the ions' part of the permittivity. The shifts are means along axis 3, for a field or a strain along it, and linearity is tested only there. Coordinations are Hoppe's effective ones.", "known_errors": ["Mean errors of r²SCAN+rVV10 against measurements at room temperature, with marks that were set beforehand: monoclinic and polar fluorites' static permittivity, 17% on 4 values (mark 25%); bulk yttria-stabilised zirconia's static permittivity, 21% on 4 values (mark 20%) and 44% on 1 change with doping, which misses; doped tetragonal and cubic films' static permittivity, 41% on 6 values (mark 25%), which misses; yttria-stabilised zirconia's optical permittivity, 9% on 1 value (mark 10%).", "For HfO2 and its alloys alone, the sizes were off by these amounts: static permittivity −31 to +145% (8 values).", "For ZrO2 and its alloys alone, the sizes were off by these amounts: static permittivity −11 to +27% (6 values); optical permittivity +9% (1 value).", "Laboratories differ by up to about half on these permittivities. Stiffnesses, piezoelectric constants, strained films and uncompensated vacancies weren't checked against measurements.", "Against denser k-meshes, in one or two doped cells, the semilocal permittivities, stiffnesses and e33 moved by 0.2% at most, and the shears' e by under 2%, but the one k-point splits tetragonal HfO2's two equal principal values by up to 6%.", "In 16 polar cells VASP, along our DFT code's patterns of shifts, differed on average by 2.9% in the ions' part of ε33, 3.7% in e33 and 0.6% in C33.", "In 3 doped hafnias, the standard deviation between two or three quasi-random arrangements was 0 to 2% in the monoclinic phase's mean static permittivity, 1 to 5% in the polar one's, 18 to 39% in the tetragonal one's and 7 to 43% in e33.", "In 5 doped zirconias, the standard deviation between two or three quasi-random arrangements was 0 to 1% in the monoclinic phase's mean static permittivity, 1 to 10% in the polar one's, 2 to 7% in the tetragonal one's and 3 to 32% in e33."], "doubts": ["Some of these results are doubtful; see the notes after them."], "phases": {"polar orthorhombic (Pca2₁)": {"mean_static_permittivity": {"r²SCAN+rVV10": 29.0, "r²SCAN": 30.5, "PBEsol": 30.6, "LDA": 28.4}, "static_permittivity_normal_to_the_film": {"r²SCAN+rVV10": 28.4, "r²SCAN": 29.2, "PBEsol": 29.8, "LDA": 28.0}, "static_permittivity_11_22_33": {"r²SCAN+rVV10": [22.6, 29.9, 34.4], "r²SCAN": [22.7, 31.8, 36.9], "PBEsol": [24.2, 32.2, 35.5], "LDA": [23.1, 30.0, 32.1]}, "mean_optical_permittivity": {"r²SCAN+rVV10": 4.82, "r²SCAN": 4.78, "PBEsol": 5.24, "LDA": 5.26}, "e33_C_per_m2": {"r²SCAN+rVV10": -1.58, "r²SCAN": -1.94, "PBEsol": -1.48, "LDA": -1.2}, "e31_C_per_m2": {"r²SCAN+rVV10": -2.67, "r²SCAN": -4.01, "PBEsol": -2.55, "LDA": -1.55}, "e32_C_per_m2": {"r²SCAN+rVV10": -2.33, "r²SCAN": -2.7, "PBEsol": -2.22, "LDA": -1.78}, "e15_C_per_m2": {"r²SCAN+rVV10": -0.43, "r²SCAN": -0.63, "PBEsol": -0.45, "LDA": -0.22}, "e24_C_per_m2": {"r²SCAN+rVV10": 0.75, "r²SCAN": 0.63, "PBEsol": 0.79, "LDA": 0.94}, "d33f_pm_per_V": {"r²SCAN+rVV10": 3.18, "r²SCAN": 2.27, "PBEsol": 3.68, "LDA": 3.94}, "C11_C22_C33_GPa": {"r²SCAN+rVV10": [229, 350, 357], "r²SCAN": [152, 335, 340], "PBEsol": [222, 337, 342], "LDA": [289, 369, 372]}, "C23_C13_C12_GPa": {"r²SCAN+rVV10": [103, 59, 84], "r²SCAN": [90, 23, 48], "PBEsol": [101, 60, 83], "LDA": [118, 90, 115]}, "C44_C55_C66_GPa": {"r²SCAN+rVV10": [69, 40, 79], "r²SCAN": [66, 20, 72], "PBEsol": [64, 36, 74], "LDA": [71, 51, 86]}, "gap_eV": {"r²SCAN+rVV10": 4.06, "r²SCAN": 4.1, "PBEsol": 3.6, "LDA": 3.61, "HSE06": 5.17}, "lattice_constants_A": {"r²SCAN+rVV10": [5.326, 5.112, 5.135], "r²SCAN": [5.346, 5.125, 5.148], "PBEsol": [5.315, 5.106, 5.126], "LDA": [5.26, 5.07, 5.084]}, "what_explains_them_in_r²SCAN+rVV10": {"angles_deg": [92.1, 92.2, 92.0], "volume_per_cation_site_A3": 34.88, "density_g_per_cm3": 7.784, "by_element": {"Sr": {"coordination": 6.3, "bond_A": 2.463, "bader_charge_e": 1.6, "mean_born_charge_e": 2.61, "shift_against_O_pm_per_MV_per_cm": 1.29, "shift_against_O_pm_per_percent_of_strain": -2.17}, "Hf": {"coordination": 6.5, "bond_A": 2.137, "bader_charge_e": 2.73, "mean_born_charge_e": 5.22, "shift_against_O_pm_per_MV_per_cm": 1.24, "shift_against_O_pm_per_percent_of_strain": -1.17}, "Zr": {"coordination": 6.3, "bond_A": 2.15, "bader_charge_e": 2.69, "mean_born_charge_e": 5.29, "shift_against_O_pm_per_MV_per_cm": 1.39, "shift_against_O_pm_per_percent_of_strain": -1.09}, "O": {"coordination": 3.2, "bond_A": 2.147, "bader_charge_e": -1.36, "mean_born_charge_e": -2.63}}, "mean_stress_in_the_plane_GPa": 8.3, "anions'_mean_polar_shift_A": 0.238, "vacancies'_and_guest_anions'_sites": [{"what": "anion vacancy", "bonded_sites": ["Hf", "Sr", "Zr"], "nearest_dopant_A": 2.0}], "effective_polar_frequency_per_cm": 259, "ions'_part_of_the_permittivity_33": {"linear": 29.6, "between fields of ±1 MV/cm": 29.7}, "with_the_ions_clamped": {"e33_C_per_m2": 0.56, "C33_GPa": 408}, "ions'_part_of_e33_C_per_m2": {"linear": -2.14, "between strains of ±0.5%": -2.14}}}, "tetragonal (P4₂/nmc)": {"orientation": "It has its fourfold axis at about 55° to the film's normal.", "mean_static_permittivity": {"r²SCAN+rVV10": 26.6, "r²SCAN": 26.2, "PBEsol": 27.5, "LDA": 27.0}, "static_permittivity_normal_to_the_film": {"r²SCAN+rVV10": 26.6, "r²SCAN": 26.5, "PBEsol": 27.3, "LDA": 26.0}, "static_permittivity's_principal_values": {"r²SCAN+rVV10": [18.8, 28.9, 32.0], "r²SCAN": [18.5, 28.0, 32.1], "PBEsol": [19.5, 29.1, 34.0], "LDA": [19.6, 29.4, 32.0]}, "mean_optical_permittivity": {"r²SCAN+rVV10": 4.78, "r²SCAN": 4.74, "PBEsol": 5.18, "LDA": 5.21}, "gap_eV": {"r²SCAN+rVV10": 4.4, "r²SCAN": 4.41, "PBEsol": 3.9, "LDA": 3.89, "HSE06": 5.55}, "lattice_constants_A": {"r²SCAN+rVV10": [5.128, 5.154, 5.235], "r²SCAN": [5.136, 5.176, 5.253], "PBEsol": [5.116, 5.157, 5.224], "LDA": [5.082, 5.107, 5.173]}, "share_of_Hf_and_Zr_with_eight_bonds_of_those_that_vacancies_allow": {"r²SCAN+rVV10": 0.22, "r²SCAN": 0.15, "PBEsol": 0.15, "LDA": 0.22}, "what_explains_them_in_r²SCAN+rVV10": {"angles_deg": [90.5, 93.3, 93.8], "volume_per_cation_site_A3": 34.45, "density_g_per_cm3": 7.881, "by_element": {"Sr": {"coordination": 7.0, "bond_A": 2.493, "bader_charge_e": 1.59, "mean_born_charge_e": 2.59, "shift_against_O_pm_per_MV_per_cm": 0.7}, "Hf": {"coordination": 6.4, "bond_A": 2.127, "bader_charge_e": 2.72, "mean_born_charge_e": 5.15, "shift_against_O_pm_per_MV_per_cm": 0.56}, "Zr": {"coordination": 6.4, "bond_A": 2.143, "bader_charge_e": 2.69, "mean_born_charge_e": 5.28, "shift_against_O_pm_per_MV_per_cm": 0.61}, "O": {"coordination": 3.2, "bond_A": 2.14, "bader_charge_e": -1.36, "mean_born_charge_e": -2.61}}, "mean_stress_in_the_plane_GPa": 3.5, "anions'_mean_tetragonal_shift_along_a_b_c_A": [0.01, 0.02, 0.31], "vacancies'_and_guest_anions'_sites": [{"what": "anion vacancy", "bonded_sites": ["Hf", "Sr", "Zr"], "nearest_dopant_A": 2.0}], "effective_polar_frequency_per_cm": 272, "ions'_part_of_the_permittivity_33": {"linear": 14.6, "between fields of ±1 MV/cm": 14.6}}}, "monoclinic (P2₁/c)": {"orientation": "It has its long axis (when stress-free) at about 55° to the film's normal, its twofold axis at about 55° to the film's normal and the normal within its obtuse angle.", "mean_static_permittivity": {"r²SCAN+rVV10": 19.9, "r²SCAN": 20.4, "PBEsol": 20.9, "LDA": 19.7}, "static_permittivity_normal_to_the_film": {"r²SCAN+rVV10": 20.5, "r²SCAN": 20.9, "PBEsol": 21.3, "LDA": 20.1}, "static_permittivity's_principal_values": {"r²SCAN+rVV10": [16.5, 20.9, 22.3], "r²SCAN": [16.7, 21.4, 23.1], "PBEsol": [17.1, 22.0, 23.6], "LDA": [16.3, 20.8, 22.0]}, "mean_optical_permittivity": {"r²SCAN+rVV10": 4.8, "r²SCAN": 4.76, "PBEsol": 5.21, "LDA": 5.22}, "gap_eV": {"r²SCAN+rVV10": 4.1, "r²SCAN": 4.19, "PBEsol": 3.64, "LDA": 3.56, "HSE06": 5.2}, "lattice_constants_A": {"r²SCAN+rVV10": [5.161, 5.35, 4.991], "r²SCAN": [5.183, 5.358, 5.006], "PBEsol": [5.154, 5.346, 4.981], "LDA": [5.104, 5.31, 4.941]}, "what_explains_them_in_r²SCAN+rVV10": {"angles_deg": [91.0, 95.9, 91.2], "volume_per_cation_site_A3": 34.26, "density_g_per_cm3": 7.926, "by_element": {"Sr": {"coordination": 5.8, "bond_A": 2.419, "bader_charge_e": 1.59, "mean_born_charge_e": 2.67, "shift_against_O_pm_per_MV_per_cm": 0.79}, "Hf": {"coordination": 6.6, "bond_A": 2.127, "bader_charge_e": 2.72, "mean_born_charge_e": 5.17, "shift_against_O_pm_per_MV_per_cm": 0.57}, "Zr": {"coordination": 6.6, "bond_A": 2.141, "bader_charge_e": 2.68, "mean_born_charge_e": 5.24, "shift_against_O_pm_per_MV_per_cm": 0.62}, "O": {"coordination": 3.3, "bond_A": 2.135, "bader_charge_e": -1.35, "mean_born_charge_e": -2.6}}, "mean_stress_in_the_plane_GPa": 0.7, "vacancies'_and_guest_anions'_sites": [{"what": "anion vacancy", "bonded_sites": ["Hf", "Sr", "Zr"], "nearest_dopant_A": 2.0}], "effective_polar_frequency_per_cm": 331, "ions'_part_of_the_permittivity_33": {"linear": 16.2, "between fields of ±1 MV/cm": 16.3}}}}, "changes": {"from": "Hf0.5Zr0.5O2 with Sr on 3.12% of the cation sites and compensating vacancies on 1.56% of the O sites, as a (111) film at 0% biaxial strain", "the polar phase's static permittivity normal to the film": {"r²SCAN+rVV10": 5.0, "r²SCAN": 5.0, "PBEsol": 5.0, "LDA": 4.7, "methods_agree_on_the_sign": "yes"}, "the polar phase's e33, in C/m²": {"r²SCAN+rVV10": -0.09, "r²SCAN": -0.62, "PBEsol": -0.09, "LDA": 0.41, "methods_agree_on_the_sign": "no"}, "the polar phase's d33 with its plane clamped, in pm/V": {"r²SCAN+rVV10": 5.79, "r²SCAN": 5.14, "PBEsol": 6.2, "LDA": 6.12, "methods_agree_on_the_sign": "yes"}, "the tetragonal phase's static permittivity normal to the film, with its fourfold axis at about 55° to the film's normal": {"r²SCAN+rVV10": -34.1, "r²SCAN": -12.1, "PBEsol": -27.4, "LDA": -18.1, "methods_agree_on_the_sign": "yes", "note": "In at least one method the other case's tetragonal cell is far from its pure phase."}}, "r²SCAN+rVV10_structure_of_the_polar_phase": {"cell_A": [[10.649, -0.174, -0.213], [-0.19, 10.221, -0.213], [-0.19, -0.174, 10.267]], "fractional_positions": {"Sr": "0.0039 0.0091 0.0048", "Hf": "0.9815 0.9862 0.5028; 0.0147 0.7541 0.2442; 0.9803 0.4942 0.5033; 0.0150 0.2591 0.7407; 0.7332 0.7581 0.5026; 0.7307 0.2539 0.5024; 0.5166 0.7545 0.7470; 0.5137 0.7542 0.2469; 0.4883 0.4926 0.9986; 0.4810 0.4888 0.4972; 0.5136 0.2561 0.7469; 0.2639 0.9919 0.2545; 0.2392 0.7541 0.0007; 0.2319 0.7570 0.5008; 0.2514 0.2615 0.9885", "Zr": "0.0130 0.7582 0.7509; 0.9835 0.4865 0.9949; 0.9985 0.2652 0.2639; 0.7676 0.9950 0.7522; 0.7663 0.9941 0.2554; 0.7420 0.7630 0.0025; 0.7625 0.4953 0.7511; 0.7653 0.5005 0.2487; 0.7325 0.2585 0.0026; 0.4884 0.9850 0.9995; 0.4823 0.9860 0.5023; 0.5115 0.2559 0.2492; 0.2644 0.9878 0.7557; 0.2671 0.4980 0.7450; 0.2621 0.4929 0.2453; 0.2343 0.2516 0.4980", "O": "0.8600 0.8583 0.8714; 0.8857 0.8589 0.6265; 0.8548 0.8615 0.3820; 0.8821 0.8523 0.1365; 0.9325 0.5942 0.8286; 0.8196 0.5957 0.5755; 0.9315 0.5970 0.3322; 0.8200 0.5954 0.0750; 0.8551 0.3607 0.8751; 0.8862 0.3603 0.6243; 0.8557 0.3590 0.3757; 0.8903 0.3684 0.1284; 0.9218 0.1085 0.8100; 0.8148 0.0915 0.5678; 0.9325 0.0941 0.3332; 0.8226 0.1177 0.0983; 0.6117 0.8914 0.8758; 0.6344 0.8893 0.6249; 0.6064 0.8888 0.3762; 0.6376 0.8957 0.1239; 0.6805 0.6570 0.8228; 0.5702 0.6536 0.5745; 0.6789 0.6581 0.3247; 0.5720 0.6577 0.0772; 0.6084 0.3931 0.8743; 0.6353 0.3891 0.6249; 0.6071 0.3915 0.3773; 0.6368 0.3933 0.1242; 0.6729 0.1543 0.8288; 0.5689 0.1542 0.5782; 0.6753 0.1559 0.3279; 0.5629 0.1567 0.0768; 0.3660 0.8542 0.8761; 0.3848 0.8574 0.6279; 0.3560 0.8573 0.3764; 0.3912 0.8613 0.1267; 0.4349 0.5962 0.8283; 0.3210 0.5958 0.5747; 0.4299 0.5928 0.3242; 0.3208 0.5891 0.0739; 0.3638 0.3608 0.8667; 0.3888 0.3576 0.6196; 0.3534 0.3602 0.3690; 0.3915 0.3603 0.1188; 0.4242 0.1003 0.8343; 0.3172 0.0933 0.5781; 0.4269 0.0960 0.3301; 0.2939 0.0936 0.0788; 0.1275 0.8778 0.8709; 0.1334 0.8936 0.6227; 0.1064 0.8872 0.3775; 0.1477 0.8712 0.1348; 0.1805 0.6469 0.8293; 0.0731 0.6551 0.5795; 0.1818 0.6508 0.3288; 0.0784 0.6397 0.0845; 0.1140 0.3868 0.8766; 0.1372 0.3909 0.6220; 0.1046 0.3952 0.3766; 0.1342 0.3447 0.1230; 0.1703 0.1473 0.8348; 0.0697 0.1568 0.5738; 0.1709 0.1517 0.3199"}}, "notes_on_the_results": {"doubts": ["The methods disagree widely on the polar phase's e33, in C/m²: from -1.94 to -1.2.", "In every method the tetragonal cell has distorted with the cell's own period, and only 15 to 22% of the Hf and Zr that could have eight bonds keep them. That can halve its permittivity."]}, "run_times": ["one phase's search with PET-MAD, and its r²SCAN+rVV10 relaxations in our DFT code, 3 runs (95 atoms): 459 to 1,059 s each on 4 vCPUs (AMD EPYC).", "one phase's search with PET-MAD, and its r²SCAN+rVV10 relaxations in our DFT code, 3 runs (95 atoms): 551 to 1,806 s each on 8 vCPUs (AMD EPYC).", "one phase's r²SCAN+rVV10 relaxations in our DFT code as a clamped film, with starts and steps from PET-MAD, 3 runs (95 atoms): 140 to 725 s each on 8 vCPUs (Intel Xeon).", "r²SCAN+rVV10 relaxations and responses to fields and strains, for 3 phases, in our DFT code (95 atoms): 4,454 s on 16 vCPUs (Intel Xeon).", "the phases relaxed again in r²SCAN, in our DFT code, with steps from PET-MAD (95 atoms): 1,196 s on 8 vCPUs (Intel Xeon).", "r²SCAN relaxations and responses to fields and strains, for 3 phases, in our DFT code (95 atoms): 1,387 s on 16 vCPUs (AMD EPYC).", "the phases relaxed again in PBEsol, in our DFT code, with steps from PET-MAD (95 atoms): 141 s on 8 vCPUs (AMD EPYC).", "PBEsol relaxations and responses to fields and strains, for 3 phases, in our DFT code (95 atoms): 2,083 s on 16 vCPUs (Intel Xeon).", "the phases relaxed again in LDA, in our DFT code, with steps from PET-MAD (95 atoms): 255 s on 8 vCPUs (Intel Xeon).", "LDA relaxations and responses to fields and strains, for 3 phases, in our DFT code (95 atoms): 1,433 s on 16 vCPUs (AMD EPYC).", "HSE06 single points in our DFT code, with a search for lower electronic states (95 atoms): 1,501 s on 16 vCPUs (Intel Xeon)."]}